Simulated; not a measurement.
{"formula": "RbNdTe4", "space_group": "P4/nbm", "property": "electric field gradients and quadrupole couplings", "method": {"name": "r²SCAN+rVV10", "program": "our DFT code", "known_error": "In our tests on 74 crystals, 83 quadrupole couplings of various elements lay typically 10% from the measured ones, and within 25% four times in five, though small ones can be far off."}, "notes": ["The gradients are for atoms at rest. Vzz is the tensor's principal value of largest size. A coupling is the size of eQVzz/h, for the isotope's tabulated quadrupole moment Q (Stone, IAEA, INDC(NDS)-0833, 2021).", "Spin–orbit coupling is left out, which can move the gradients at and beside Te. In our tests it moved some heavy elements' by next to nothing, and Bi's in Bi₂Se₃ by over half.", "Any hyperfine field from the 4f moments of Nd is left out.", "The remaining notes are on the crystal's structure and ground state.", "Nd is calculated as trivalent, with its 4f electrons held in the core, so their moment and levels are left out. Its PAW file is pslibrary's, regenerated with an added f projector that was set by agreement with VASP.", "Without spin–orbit coupling, a narrow gap in r²SCAN+rVV10 of a compound of Sb, Te, Hg or Tl can be too wide as well as too narrow.", "The ground state's values with spin–orbit coupling are our DFT code's without it, plus the changes that VASP finds in r²SCAN, since our DFT code can't add it with our PAW files that hold 4f electrons in the core."], "structure": {"origin_choice": 2, "cell": {"a": 6.939, "c": 9.04}, "sites": [["Rb", "2a", 0.25, 0.25, 0], ["Nd", "2b", 0.25, 0.25, 0.5], ["Te", "8m", 0.1076, 0.8924, 0.2904]], "relaxed_in": "r²SCAN+rVV10", "starting_structure": "a measured one from the Crystallography Open Database"}, "values": {"sites": {"Rb": {"Vzz_1e21_V_per_m2": -1.54, "asymmetry": 0.0, "Vzz_axis": "along c", "isotope": "87Rb", "quadrupole_coupling_size_MHz": 4.96, "highest_NQR_line_MHz": 2.48}, "Nd": {"Vzz_1e21_V_per_m2": null}, "Te": {"Vzz_1e21_V_per_m2": 72.6, "asymmetry": 0.15}}}, "ground_state": {"method": "r²SCAN+rVV10", "program": "our DFT code", "energy_above_hull_meV_per_atom": 0, "magnetic_order_without_4f_moments": "none"}, "notes_on_the_results": {"notes": ["In 10²¹ V/m², Vzz comes out as +2.54 (asymmetry 0.00) at Nd. That isn't given as a value, since the 4f electrons are frozen as a round shell, which leaves out their own gradient."]}, "run_times": {"this_property": ["Our DFT code, r²SCAN+rVV10 single point with electric field gradients (12 atoms, 96 k-points): 26 s on 4 vCPUs (AMD EPYC)."]}}